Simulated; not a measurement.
{"formula": "AgCu3Cl4", "space_group": "I-42m", "property": "refractive index and optical absorption", "method": {"name": "r²SCAN by independent particles, moved to HSE06's gap, without excitons, local fields, phonons or spin–orbit coupling", "program": "dft", "known_error": "In our tests on 54 crystals with direct gaps over 1.2 eV, it missed the refractive index measured below the gap by 3% on average, while Abbe numbers were about a quarter too high, and absorption near the edge was often only half the measured."}, "notes": ["The onsets share the error of HSE06's gap. In our tests on 80 compounds of Cu or Ag, HSE06 missed the measured gap by 0.35 eV on average, and was usually too narrow.", "The remaining notes are on the crystal's structure and ground state.", "r²SCAN binds monovalent Cu in halides too weakly against divalent Cu and the metal, by 0.3 to 0.5 eV for each Cu atom in our tests against measurement. So it makes the real CuCl, CuBr and CuI unstable, and halides with less Cu too stable.", "r²SCAN puts Cu's and Ag's filled d levels too high, so such a compound's gap is typically 1 to 2 eV too narrow, and can close."], "caution": "Some of these results are doubtful; see the notes after them.", "values": {"refractive_index_at_long_wavelengths": 1.98, "electronic_permittivity": 3.93, "refractive_index_at_589_nm": 2.13, "refractive_index_at_589_nm_by_polarisation": {"across c": 2.13, "along c": 2.12}, "birefringence_at_long_wavelengths": 0.011, "birefringence_at_589_nm": 0.008, "abbe_number": null, "onset_of_direct_absorption_at_1_per_μm_eV": 2.21, "onset_above_band_gap_eV": 0.02, "onset_of_direct_absorption_at_10_per_μm_eV": 4.68, "direct_absorption_at_589_nm_per_μm": 0, "efficiency_of_an_ideal_solar_cell_0.5_μm_thick_by_direct_absorption_percent": 18.0}, "structure": {"cell": {"a": 5.546, "c": 10.852}, "sites": [["Ag", "2a", 0, 0, 0], ["Cu", "2b", 0, 0, 0.5], ["Cu", "4d", 0, 0.5, 0.25], ["Cl", "8i", 0.2289, 0.2289, 0.3649]], "relaxed_in": "r²SCAN", "starting_structure": "a calculated one from the Alexandria database"}, "ground_state": {"method": "r²SCAN", "program": "dft", "energy_above_hull_meV_per_atom": 56, "magnetic_order": "none"}, "notes_on_the_results": {"notes": ["Every transition is moved up by 1.44 eV, which makes the least direct gap 2.20 eV, as in HSE06. That is also its band gap.", "The transition across r²SCAN's least direct gap, at Γ, is allowed: its Kane energy 2|p|²/m is 1.08 eV, as a mean over polarisations. That is summed over the 3 transitions within about 0.03 eV of the lowest.", "The polarisations' onsets lie close together: their spread, from where one reaches 1 per μm to where all do, is 0.02 eV.", "Up to 9 eV, the mean ε₂, smoothed by 0.1 eV, has peaks of 0.77 at 2.6 eV and 3.9 at 8.2 eV.", "The mean index rises by 0.0165 from 656 to 486 nm, for an Abbe number of 68.5, which doesn't count, since the crystal absorbs at or near those wavelengths.", "Sunlight (AM1.5G) offers 10.7 mA/cm² above the band gap of 2.20 eV, of which a film 500 nm thick on a mirror, with no reflection at its front, absorbs 10.3. With only the radiative loss of a perfect absorber with that gap, a film's efficiency would be 18.0%. That is as uncertain as the absorption near the edge.", "The shift exceeds the gap that it corrects, so the strength of the absorption near the edge is uncertain.", "Spin–orbit coupling, which is left out, narrows the band gap by 0.06 eV, and may move the onsets by as much."]}, "run_times": {"this_property": ["HSE06 single point with band energies (8 atoms, 5×5×5 k-mesh, bands at 4 k-points): 15 s on 16 vCPUs (AMD EPYC).", "r²SCAN single point with independent-particle optics (8 atoms, 200 k-points, 100-point k-mesh for the optics, 85 bands, k·p interpolation between the k-points): 52 s on 4 vCPUs (Intel Xeon).", "r²SCAN single point with independent-particle optics (8 atoms, 200 k-points, 1 k-point for the optics, 12 empty bands): 20 s on 4 vCPUs (Intel Xeon).", "Together these used 8.8 vCPU-minutes."]}}